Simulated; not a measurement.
{"formula": "Ba2Pd6SnSi", "space_group": "C2/m", "property": "Bader charges", "method": {"name": "r²SCAN, with Bader's analysis of the density", "program": "our DFT code", "known_error": "In our tests on over 100 crystals, our DFT code's and VASP's mean charges of an element differed by 0.01 e in the median, and by about 0.3 e at most, in perchlorates, where our DFT code's match a calculation with all the electrons."}, "notes": ["Sites are numbered by element in the order of the structure's list, and are given only where an element's atoms differ by 0.05 e or more.", "A Bader charge is not an oxidation state: in a salt it's usually smaller, and in an alloy it also counts how the atoms share the space.", "Our own script averages the atoms' charges, and gives any maximum of the density on a bond between two like atoms of a non-metal or metalloid to those atoms.", "Electrons between the atoms, as in an electride, count as an atom's unless the density has a maximum there.", "The values leave out spin–orbit coupling."], "structure": {"cell": {"a": 12.016, "b": 5.835, "c": 8.118, "beta": 127.51}, "sites": [["Ba", "4i", 0.2515, 0, 0.8037], ["Pd", "4i", 0.2553, 0, 0.3668], ["Pd", "8j", 0.0369, 0.2502, 0.3045], ["Sn", "2a", 0, 0, 0], ["Si", "2d", 0, 0.5, 0.5]], "relaxed_in": "r²SCAN", "starting_structure": "a calculated one from the Alexandria database"}, "values": {"mean_charges_e": {"Ba": 1.34, "Pd": -0.6, "Sn": 0.23, "Si": 0.69}, "charges_of_unlike_sites_e": {"Pd1": -0.55, "Pd2": -0.63}, "mean_basin_volumes_Å3": {"Ba": 26.8, "Pd": 22.5, "Sn": 23.5, "Si": 13.5}}, "ground_state": {"method": "r²SCAN", "program": "our DFT code", "energy_above_hull_meV_per_atom": 29, "magnetic_order": "none"}, "run_times": {"this_property": ["Our DFT code, r²SCAN single point with Bader charges (10 atoms, 400 k-points): 24 s on 16 vCPUs (AMD EPYC)."]}}